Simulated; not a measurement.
{"formula": "CsLa(SeO3)2", "space_group": "C2/c", "property": "spin–orbit splittings at the band edges", "method": {"name": "r²SCAN with spin–orbit coupling", "program": "dft", "known_error": "In our tests on 11 semiconductors with no atom heavier than tellurium, r²SCAN's split-off energies were typically 5% under the measured ones (in Carrier and Wei, arXiv:cond-mat/0403409), while its gaps are usually too narrow, and its spin splittings have had only one test against measurement (Sakano et al., arXiv:1205.3005)."}, "notes": ["The bands, and so the gap, were made self-consistent with spin–orbit coupling, with no atom moved.", "The crystal has an inversion, which with time reversal keeps every level twofold, so no band's spins are split.", "Coordinates of k are in the reciprocal axes of the conventional cell.", "The remaining notes are on the crystal's structure and ground state.", "The gap in r²SCAN is typically 20 to 30% too narrow, by our tests."], "values": {"r²SCAN_gap_without_the_coupling_eV": 4.5, "r²SCAN_gap_with_the_coupling_eV": 4.5, "valence_top_at": "zone-boundary point k = (0, 1, 0)", "conduction_bottom_at": "near k = (0.38, 0.28, −0.35)", "valence_spin_splitting_meV": 0, "valence_spin_splitting_coefficient_α_eV_Å": 0, "conduction_spin_splitting_meV": 0, "conduction_spin_splitting_coefficient_α_eV_Å": 0}, "structure": {"cell": {"a": 9.014, "b": 10.922, "c": 8.014, "beta": 109.08}, "sites": [["Cs", "4e", 0, 0.1625, 0.25], ["La", "4e", 0, 0.5607, 0.25], ["Se", "8f", 0.2067, 0.1191, 0.8025], ["O", "8f", 0.0967, 0.3909, 0.0694], ["O", "8f", 0.1788, 0.2681, 0.7444], ["O", "8f", 0.2282, 0.047, 0.6248]], "relaxed_in": "r²SCAN", "starting_structure": "a calculated one from the Alexandria database"}, "ground_state": {"method": "r²SCAN", "program": "dft", "energy_above_hull_meV_per_atom": 0, "magnetic_order": "none"}, "notes_on_the_results": {"notes": ["Without the coupling, neither edge is a threefold level that lies clear of the other bands, so no split-off energy is given."]}, "run_times": {"this_property": ["r²SCAN+SOC single point with band energies (20 atoms, 30 k-points, with a search for the band edges over many further k-points): 16 s on 16 vCPUs (AMD EPYC)."]}}